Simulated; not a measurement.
{"formula": "Y2Ni2Ir", "space_group": "C2/c", "property": "Bader charges", "method": {"name": "r²SCAN, with Bader's analysis of the density", "program": "our DFT code", "known_error": "In our tests on over 100 crystals, our DFT code's and VASP's mean charges of an element differed by 0.01 e in the median, and by about 0.3 e at most, in perchlorates, where our DFT code's match a calculation with all the electrons."}, "notes": ["A Bader charge is not an oxidation state: in a salt it's usually smaller, and in an alloy it also counts how the atoms share the space.", "Our own script averages the atoms' charges, and gives any maximum of the density on a bond between two like atoms of a non-metal or metalloid to those atoms.", "Electrons between the atoms, as in an electride, count as an atom's unless the density has a maximum there.", "The values leave out spin–orbit coupling."], "structure": {"cell": {"a": 8.76, "b": 5.274, "c": 7.96, "beta": 103.69}, "sites": [["Y", "8f", 0.1502, 0.1292, 0.1522], ["Ni", "8f", 0.1286, 0.3751, 0.4995], ["Ir", "4e", 0, 0.6565, 0.25]], "relaxed_in": "r²SCAN", "starting_structure": "a calculated one from the Alexandria database"}, "values": {"mean_charges_e": {"Y": 1.6, "Ni": -0.74, "Ir": -1.72}, "mean_basin_volumes_Å3": {"Y": 15.1, "Ni": 16.5, "Ir": 26.1}}, "ground_state": {"method": "r²SCAN", "program": "our DFT code", "energy_above_hull_meV_per_atom": 38, "magnetic_order": "none"}, "run_times": {"this_property": ["Our DFT code, r²SCAN single point with Bader charges (10 atoms, 576 k-points): 12 s on 16 vCPUs (AMD EPYC)."]}}